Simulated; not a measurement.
{"formula": "SrSnS2", "space_group": "Cm", "property": "dielectric response", "method": {"name": "r²SCAN perturbation theory for the field, and r²SCAN+rVV10 finite displacements for the vibrations, at 0 K", "program": "dft", "known_error": "In our tests against measurements, in r²SCAN, electronic permittivities of main-group and closed-shell compounds were typically 4% too high (65 crystals)."}, "notes": ["In our tests on crystals that have gaps under 1.5 eV and no Pb or Bi, the electronic permittivity was up to 40% off.", "The indices and the reflectance, at normal incidence, hold well below the gap and above the vibrations, and the polarisability is by Clausius and Mossotti's relation. A single permittivity is a mean over directions, and the single index and the reflectance follow from the mean electronic permittivity. The principal indices are listed lowest first, and the birefringence is their spread.", "Tensors have x along a and y in the plane of a and b, and a Born tensor is that of the atom at its site's listed position, with a row for each direction of the field. An element's sites are numbered in the structure's order.", "The listed frequencies are harmonic, at Γ and transverse, with each degenerate set given once, and a negative one is imaginary. Stability away from Γ wasn't calculated.", "The values leave out spin–orbit coupling."], "caution": "Some of these results are doubtful; see the notes after them.", "values": {"static_permittivity": null, "electronic_permittivity": 9.87, "ionic_permittivity": null, "refractive_index": 3.14, "principal_refractive_indices": [2.84, 3.037, 3.508], "birefringence": 0.667, "reflectance_below_the_gap": 0.267, "electronic_polarisability_Å3_per_formula_unit": 18.7, "static_permittivity_tensor": null, "electronic_permittivity_tensor": [[9.18, 0, -0.21], [0, 12.3, 0], [-0.21, 0, 8.11]], "born_charges_e": [{"site": "Sr", "mean": 2.47, "tensor": [[2.47, 0, 0.14], [0, 2.28, 0], [0.13, 0, 2.66]]}, {"site": "Sn", "mean": 3.53, "tensor": [[3.48, 0, -0.39], [0, 4.33, 0], [-0.3, 0, 2.78]]}, {"site": "S1", "mean": -3.43, "tensor": [[-3.93, 0, 0.08], [0, -4.64, 0], [0.06, 0, -1.72]]}, {"site": "S2", "mean": -2.57, "tensor": [[-2.02, 0, 0.17], [0, -1.98, 0], [0.12, 0, -3.72]]}], "infrared_active_frequencies_cm-1": [-44, 70, 70, 103, 176, 207, 210, 219, 220], "permittivity_that_each_adds": null, "other_optical_frequencies_cm-1": [], "highest_polar_longitudinal_frequency_cm-1": 286}, "structure": {"cell": {"a": 5.958, "b": 5.909, "c": 5.965, "beta": 95.07}, "sites": [["Sr", "2a", 0, 0, 0], ["Sn", "2a", 0.517, 0, 0.4958], ["S", "2a", 0.0749, 0, 0.5029], ["S", "2a", 0.5035, 0, 0.06]], "relaxed_in": "r²SCAN+rVV10", "starting_structure": "a calculated one from the Alexandria database"}, "ground_state": {"method": "r²SCAN+rVV10", "program": "dft", "energy_above_hull_meV_per_atom": 30, "magnetic_order": "none"}, "notes_on_the_results": {"notes": ["The least direct gap is only 0.62 eV in r²SCAN+rVV10, whose gaps are usually too narrow, so the electronic permittivity and the figures that grow with it may be too large. In our tests r²SCAN's ε∞ was 7% above measurement in GaAs, but 29% in Cu₂O, whose band edge has d states.", "The static permittivity is too unsure to count as a result. A vibration at Γ is imaginary, at 44i cm⁻¹, so in r²SCAN+rVV10 the crystal would distort, unless zero-point motion or heat holds it. The ions' response holds only at a minimum. Moving the atoms along the vibration at 44i cm⁻¹ would lower the space group to P1. From the electrons and the real vibrations alone, the static permittivity would be 15.8 along b, and from 17.3 to 21.4 in the plane of a and c, with a mean of 18.1. That leaves out a polar vibration that came out imaginary or at zero, so a real crystal's value may be far higher for a field along that vibration's dipole.", "The lowest optical vibration's kinetic energy is 75% S and 25% Sn, and the highest one's 88% S and 12% Sr.", "By site, the lowest vibration's kinetic energy is 75% S1 and 25% Sn.", "The remaining notes are on the crystal's structure and ground state.", "The crystal lies 30 meV per atom above another structure of this formula, one built by analogy with a form of BaSnS₂, in space group P2_1/c.", "At its size, the gap in r²SCAN+rVV10 is typically 20 to 40% too narrow, by our tests, and can be under half the real one."]}, "run_times": {"this_property": ["r²SCAN+rVV10 finite-difference Γ-point phonons with their ground state (4 atoms, 405 k-points): 60 s on 16 vCPUs (Intel Xeon).", "r²SCAN DFPT permittivity and Born charges with their ground state (4 atoms, 405 k-points, further k-points of its own for the field's response): 19 s on 16 vCPUs (AMD EPYC).", "Together these used 21 vCPU-minutes."]}}